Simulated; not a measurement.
{"formula": "SrZnPuO5", "space_group": "C2/c", "property": "magnetic ground state among collinear orders", "method": {"name": "r²SCAN", "program": "dft", "known_error": "On compounds of Ce, Yb and the actinides in our tests, it told rightly whether a magnet has a net moment or is an antiferromagnet in 29 of 41, and gave moments to 30 of 43 that have no magnetic order."}, "notes": ["The moments are spins alone, and a site's is that within a sphere whose radius is about 0.4 of its atom's shortest bond.", "A label such as O1 counts that element's sites, in the structure's order.", "The values with spin–orbit coupling rest on a further run, with no atom moved and the spins started along c. All the others leave it out. A small change in an actinide's spin doesn't show that the coupling matters little.", "A partly filled 5f shell has several states in r²SCAN, and a calculation can end in one that is up to 0.1 eV per atom above the lowest, with another gap and another ranking of the magnetic orders.", "The moments on plutonium are the spins alone, without the orbital moment, which opposes the spin and is usually as large or larger. The real moments on plutonium, and their order, may be quite different, or they may vanish.", "r²SCAN puts the filled 5f levels of plutonium too high and the empty ones too low, so the real gap may be much wider than r²SCAN's, as it was by 1.5 to 2 eV in our tests of three dioxides.", "With spin–orbit coupling a gap in r²SCAN is usually too narrow, so it needn't be nearer the real one than the gap without."], "caution": "Some of these results are doubtful; see the notes after them.", "structure": {"cell": {"a": 7.112, "b": 9.565, "c": 7.973, "beta": 116.01}, "sites": [["Sr", "4e", 0, 0.3257, 0.25], ["Zn", "4e", 0, 0.6943, 0.25], ["Pu", "4a", 0, 0, 0], ["O", "4e", 0, 0.0694, 0.25], ["O", "8f", 0.0985, 0.2041, 0.5956], ["O", "8f", 0.2014, 0.4505, 0.9037]], "relaxed_in": "r²SCAN", "starting_structure": "a calculated one from the Alexandria database"}, "values": {"magnetic_order": "antiferromagnetic", "kind_of_order_is_decided_in_this_method": true, "net_moment_μB_per_formula_unit": 0.0, "site_moments_μB": {"Pu": [2.0, -2.0], "O1": [0.06, -0.06], "O2": [0.06, -0.06], "O3": [0.1, -0.1]}, "with_spin_orbit": {"sizes_of_spin_moments_μB": {"Pu": 1.81}}, "without_it_on_the_same_k_points": {"sizes_of_spin_moments_μB": {"Pu": 2.0}}, "list_of_orders": [{"order": "the ground state's order (spins opposed in none of the Pu–Pu pairs at 3.99 Å and half at 5.96 Å)", "energy_meV_per_magnetic_atom": -2.0}, {"order": "parallel spins", "energy_meV_per_magnetic_atom": 0}, {"order": "spins opposed in none of the Pu–Pu pairs at 3.99 Å and all at 5.96 Å", "energy_meV_per_magnetic_atom": 0.2}, {"order": "spins opposed in half of the Pu–Pu pairs at 3.99 Å and 1/4 at 5.96 Å", "energy_meV_per_magnetic_atom": 7.8}, {"order": "spins opposed in all of the Pu–Pu pairs at 3.99 Å and none at 5.96 Å", "energy_meV_per_magnetic_atom": 16.5}]}, "ground_state": {"method": "r²SCAN", "program": "dft", "energy_above_hull_meV_per_atom": 79}, "notes_on_the_results": {"notes": ["By their coarse meshes of k-points, the list's energies can be several meV off.", "Spins are parallel out to 3.99 Å, and opposed in half of the Pu–Pu pairs at 5.96 Å and in half at 6.24 Å. The spins form alternating (110) layers, 5.3 Å apart. The pairs that O bridges at over 140° are Pu–O–Pu at 3.99 Å (143°), all parallel.", "This is the lowest state found from ten collinear starts. The list's distances and energies, per Pu, are from rougher runs with fewer k-points, on the structure relaxed from parallel spins. With the full k-points, and relaxed only where that promised a gain, this state lies 2.1 meV per Pu below parallel spins. Relaxing this order promised next to no gain, so its structure is the one to which the parallel start relaxed. The list leaves out further states, from +8.8 up.", "The ground state's band edges weren't searched for again with spin–orbit coupling, so its gap with that may be too wide."]}}